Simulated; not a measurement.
{"formula": "Sr2Pt3CuGe4", "space_group": "P-4m2", "property": "Bader charges", "method": {"name": "r²SCAN, with Bader's analysis of the density", "program": "our DFT code", "known_error": "In our tests on over 100 crystals, our DFT code's and VASP's mean charges of an element differed by 0.01 e in the median, and by about 0.3 e at most, in perchlorates, where our DFT code's match a calculation with all the electrons."}, "notes": ["Sites are numbered by element in the order of the structure's list, and are given only where an element's atoms differ by 0.05 e or more.", "A Bader charge is not an oxidation state: in a salt it's usually smaller, and in an alloy it also counts how the atoms share the space.", "Our own script averages the atoms' charges, and gives any maximum of the density on a bond between two like atoms of a non-metal or metalloid to those atoms.", "Electrons between the atoms, as in an electride, count as an atom's unless the density has a maximum there.", "The values leave out spin–orbit coupling."], "structure": {"cell": {"a": 4.414, "c": 9.993}, "sites": [["Sr", "2g", 0, 0.5, 0.2496], ["Pt", "1a", 0, 0, 0], ["Pt", "2g", 0, 0.5, 0.6228], ["Cu", "1b", 0.5, 0.5, 0], ["Ge", "1c", 0.5, 0.5, 0.5], ["Ge", "1d", 0, 0, 0.5], ["Ge", "2g", 0, 0.5, 0.8769]], "relaxed_in": "r²SCAN", "starting_structure": "a calculated one from the Alexandria database"}, "values": {"mean_charges_e": {"Sr": 1.42, "Pt": -1.15, "Cu": -0.07, "Ge": 0.17}, "charges_of_unlike_sites_e": {"Pt1": -1.03, "Pt2": -1.21, "Ge1": 0.34, "Ge2": 0.33, "Ge3": 0.01}, "mean_basin_volumes_Å3": {"Sr": 17.7, "Pt": 24.7, "Cu": 15.7, "Ge": 17.4}}, "ground_state": {"method": "r²SCAN", "program": "our DFT code", "energy_above_hull_meV_per_atom": 6, "magnetic_order": "none"}, "run_times": {"this_property": ["Our DFT code, r²SCAN single point with Bader charges (10 atoms, 486 k-points): 48 s on 4 vCPUs (AMD EPYC)."]}}